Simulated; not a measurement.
{"formula": "Ta2PdS6", "space_group": "C2/m", "property": "point defect", "of": {"defect": "Ta on Pd's site"}, "method": {"name": "HSE06 supercell at one k-point, with the atoms held where r²SCAN+rVV10 left them after a search in PBEsol, and corrected for its size", "program": "VASP 6.6.1, with our DFT code for the band gap and the permittivities, and pydefect 0.10.1 for the correction", "known_error": "This sort of defect wasn't checked systematically, but donors' levels deeper than 0.1 eV were 0.3 eV from measured ones on average, and anion vacancies' 0.5 eV; those tests had no host whose gap r²SCAN closes."}, "notes": ["Charges from +3 to −1 were calculated, in a supercell of 54 atoms whose images lie 9.8 Å apart. There, at one mean-value k-point, away from Γ, VASP relaxed 17 defect structures with PBEsol, and then, with r²SCAN+rVV10, the best at each charge that the defect held. A relaxation stops, often at its first step in the second functional, once it is predicted to gain under 4 meV more in the first or 8 meV in the second, and that gain is counted. One that runs out of steps may have up to 50 meV left. The size correction (after Kumagai and Oba) uses a static permittivity of 6 to 62 by axis, from our DFT code's perturbation theory with r²SCAN. That functional gives this crystal next to no gap, so the permittivity is a rough one, from a coarse k-mesh that avoids the points of high symmetry, and with the response to a field in HSE06.", "VASP then ran HSE06 on five of the defect's structures and on the perfect cell, with the atoms held. Those are the states that were stable in r²SCAN or might become so, with any other spin that lay lowest in PBEsol but that neither of the two could hold, and the hybrid hasn't tested any other charge. The valence-band top is the perfect cell's highest level, moved by r²SCAN's step from its k-point to the true top, and the gap of 0.3 eV is HSE06's by our DFT code.", "A shallow level's depth isn't the hybrid's own, since the model takes its mass and permittivity from the study in r²SCAN.", "The values leave out spin–orbit coupling."], "caution": "Some of these results are doubtful; see the notes after them.", "structure": {"cell": {"a": 11.893, "b": 3.278, "c": 9.992, "beta": 115.71}, "sites": [["Pd", "2a", 0, 0, 0], ["Ta", "4i", 0.3151, 0, 0.7059], ["S", "4i", 0.0128, 0, 0.241], ["S", "4i", 0.2172, 0, 0.1277], ["S", "4i", 0.3397, 0, 0.4592]], "relaxed_in": "r²SCAN+rVV10", "starting_structure": "a measured one from the Crystallography Open Database"}, "values": {"host_band_gap_eV": 0.3, "stable_charges": [1, 0], "transition_levels": [{"charges": "+1/0", "above_valence_band_eV": 0.29, "below_conduction_band_eV": 0.02, "kind": "shallow donor"}]}, "ground_state": {"method": "r²SCAN+rVV10", "program": "our DFT code", "energy_above_hull_meV_per_atom": 0, "magnetic_order": "none"}, "notes_on_the_results": {"notes": ["As the Fermi level rises through the gap, the defect's charge goes from +1 to 0. (+1/0) is shallow: no deeper state of its electron was found, and a hydrogen-like model with a calculated band mass of 0.39 free-electron masses binds it by roughly 0.017 eV. No negative state was found to be stable in the gap (though the crossing (+1/−1) lies only 0.20 eV inside the conduction band).", "Counting from the valence-band top, the study from r²SCAN+rVV10's energies, in the same gap, has (+1/0) shallow, about 0.017 eV from the conduction-band bottom by a hydrogen-like model.", "At a charge of +1, it has 4 S at 2.39 Å and 1 Pd at 2.78 Å, where Pd had 4 S at 2.34 Å.", "Where Ta has a partly filled d or f shell, its levels are less sure, since its structures and spins come from semilocal functionals, and a hybrid too can misplace such a shell. This method can miss carriers that trap themselves on low-spin Co in its oxides, so it may miss one on Pd here, and a shallow level may in truth be deep. Not every starting structure settled in the search for a distortion that traps an electron at a charge of +3, so a lower state at a charge of +2 may have been missed.", "With so narrow a gap in r²SCAN the bands are far from parabolic, so the band mass is rough, and so is a shallow level's depth. Only the nearest neighbours are listed, so longer bonds may be left out.", "In r²SCAN+rVV10 the crystal's bands meet or nearly do, so its step to the valence-band top is rough.", "The remaining notes are on the crystal's structure and ground state.", "The ground state's bands, in r²SCAN+rVV10, touch or overlap only slightly, and that functional can close a real gap."]}, "run_times": {"this_property": ["Our DFT code, r²SCAN single point (9 atoms, 54 k-points): 6 s on 4 vCPUs (AMD EPYC).", "Our DFT code, r²SCAN single point (9 atoms, 525 k-points): 9 s on 16 vCPUs (AMD EPYC).", "Our DFT code, r²SCAN single point with band energies, 3 runs (9 atoms, 288 k-points): from 7 s (bands at 63 k-points) to 29 s (bands at 1,215 k-points) on 16 vCPUs, summing to 50 s.", "Our DFT code, r²SCAN single point with band energies (9 atoms, 288 k-points, bands at 25 k-points): 15 s on 4 vCPUs (AMD EPYC).", "Our DFT code, HSE06 single point with band energies, 3 runs (9 atoms, 108 k-points): from 2.1 min (bands at 6 k-points) to 2.4 min (bands at 11 k-points) on 16 vCPUs (AMD EPYC), summing to 6.8 min.", "Our DFT code, HSE06 single point (9 atoms, 108 k-points): 93 s on 16 vCPUs (AMD EPYC).", "Our DFT code, r²SCAN single point with band energies (9 atoms, 108 k-points, bands at 4 k-points): 9 s on 4 vCPUs (AMD EPYC).", "Our DFT code, r²SCAN DFPT permittivity and Born charges with their ground state, stopped by an error (9 atoms, 54 k-points): 70 s on 16 vCPUs (AMD EPYC).", "Our DFT code, HSE06 DFPT permittivity and Born charges with their ground state (9 atoms, 54 k-points): 29 min on 16 vCPUs (AMD EPYC).", "Our DFT code, r²SCAN DFPT Γ-point phonons with their ground state (9 atoms, 54 k-points): 3.5 min on 16 vCPUs (AMD EPYC).", "pydefect, finite-size charge corrections, 21 runs: 2 to 3 s each on 4 vCPUs, summing to 56 s.", "Its runs, timed or not, include those on the perfect crystal, and the semilocal search for the defect's structures."]}}